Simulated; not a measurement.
{"formula": "AgGaS2", "space_group": "I-42d", "property": "sound speeds, the Debye temperature, and rough estimates of the thermal conductivity", "method": {"name": "Christoffel's equation for sound, starting from the crystal as relaxed in vdW-DF3-opt2", "program": "VASP 6.6.1", "run_in": "vdW-DF3-opt2", "by_quantity": ["Debye temperature, longitudinal speed of sound, transverse speed of sound: vdW-DF3-opt2, from the elastic constants"], "in_general": "The elastic constants, from strained cells in the ground state's own method, give the speeds and the Debye temperature. Cahill's model gives the conductivity of a glass, and Slack's formula a rough one for the crystal, with no scattering calculated and the anharmonicity guessed from Poisson's ratio. In our test on 51 measured crystals, with r²SCAN's elastic constants, Slack's was typically off by a factor of 2.6, either way. The ground state's own program gives the stresses. Our own scripts fit the elastic constants to them, and apply the published formulas."}, "structure": {"cell": {"a": 5.741, "c": 10.463}, "sites": [["Ag", "4a", 0, 0, 0], ["Ga", "4b", 0, 0, 0.5], ["S", "8d", 0.2844, 0.25, 0.125]], "relaxed_in": "vdW-DF3-opt2", "starting_structure": "a measured one from the Crystallography Open Database"}, "values": {"longitudinal_sound_speed_of_a_polycrystal_in_km/s": 4.41, "shear_sound_speed_of_a_polycrystal_in_km/s": 1.99, "Debye_mean_of_the_sound_speeds_in_km/s": 2.22, "highest_sound_speed_in_any_direction_in_km/s": 4.75, "lowest_sound_speed_in_any_direction_in_km/s": 1.59, "acoustic_impedance_of_a_polycrystal_in_MRayl": 20.5, "Debye_temperature_from_the_elastic_constants_in_K": 237, "least_lattice_thermal_conductivity_at_300_K_by_Cahill's_model_in_W/(m_K)": 0.57, "lattice_thermal_conductivity_at_300_K_by_Slack's_formula_in_W/(m_K)": 1.0}, "notes_on_the_results": {"notes": ["Sound, from the elastic constants by VASP's vdW-DF3-opt2: in a polycrystal 4.41 km/s lengthwise and 1.99 in shear, from a bulk modulus of 66.1 GPa, a shear modulus of 18.4 GPa and a density of 4.66 g/cm³. Its acoustic impedance is 20.5 MRayl.", "The three waves' speeds in km/s are 4.31, 2.63 and 2.10 along a; 4.04, 2.10 and 2.10 along c. Over all directions they range from 1.59 to 4.75.", "Debye temperature: 237 K, from a mean speed of 2.22 km/s, which is over the single crystal's directions and weights the slowest waves most.", "Cahill's model gives 0.57 W/(m K) at 300 K for the conductivity that its lattice would have as a glass, which is roughly the least that it could have.", "Slack's formula gives 1 W/(m K) at 300 K, for 8 atoms in the primitive cell and a Grüneisen parameter of 2.34, which is only guessed from Poisson's ratio, 0.37. No scattering of phonons was calculated."]}, "run_times": {"this_calculation": ["The learned potential PET-OMat, finite-difference Hessian to precondition DFT's relaxation, 5 runs (8 atoms): 8 to 11 s each on 4 vCPUs (AMD EPYC), summing to 44 s.", "VASP, vdW-DF3-opt2 relaxation in a fixed cell for the elastic constants, 5 runs (8 atoms, 288 k-points): from 95 s (2 steps) to 12 min (4 steps) on 16 vCPUs (AMD EPYC), summing to 27 min.", "VASP, vdW-DF3-opt2 single point for the elastic constants (8 atoms, 288 k-points): 88 s on 16 vCPUs (Intel Xeon).", "Together these used 7.7 vCPU-hours."]}}